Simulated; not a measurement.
{"formula": "Bi3O2F5", "space_group": "Pnma", "property": "electronic permittivity and Born charges", "method": {"name": "HSE06 perturbation theory, with the ions held, on the structure from r²SCAN", "program": "dft", "known_error": "In our tests of HSE06 on 19 crystals without moments, the electronic permittivity was typically 2% from the measured one, and at worst 35% too low."}, "notes": ["The indices and the reflectance, at normal incidence, hold well below the gap and above the vibrations, and the polarisability is by Clausius and Mossotti's relation. A single permittivity is a mean over directions, and the single index and the reflectance follow from the mean electronic permittivity. The principal indices are listed lowest first, and the birefringence is their spread.", "Tensors have x along a and y in the plane of a and b, and a Born tensor is that of the atom at its site's listed position, with a row for each direction of the field. An element's sites are numbered in the structure's order.", "The values leave out spin–orbit coupling.", "The remaining notes are on the crystal's structure and ground state.", "With spin–orbit coupling a gap in r²SCAN is usually too narrow, so it needn't be nearer the real one than the gap without."], "caution": "Some of these results are doubtful; see the notes after them.", "structure": {"cell": {"a": 5.547, "b": 17.622, "c": 6.014}, "sites": [["Bi", "4c", 0.2422, 0.25, 0.0405], ["Bi", "8d", 0.1965, 0.5989, 0.964], ["O", "8d", 0.0171, 0.1706, 0.2641], ["F", "4c", 0.323, 0.25, 0.5875], ["F", "8d", 0.0752, 0.02, 0.2132], ["F", "8d", 0.1566, 0.1268, 0.8487]], "relaxed_in": "r²SCAN", "starting_structure": "a calculated one from the Materials Project"}, "values": {"electronic_permittivity": 3.79, "refractive_index": 1.95, "principal_refractive_indices": [1.922, 1.931, 1.988], "birefringence": 0.066, "reflectance_below_the_gap": 0.103, "electronic_polarisability_Å3_per_formula_unit": 16.9, "electronic_permittivity_tensor": [[3.95, 0, 0], [0, 3.73, 0], [0, 0, 3.7]], "born_charges_e": [{"site": "Bi1", "mean": 4.27, "tensor": [[4.66, 0, 0.38], [0, 4.23, 0], [0.68, 0, 3.93]]}, {"site": "Bi2", "mean": 4.5, "tensor": [[4.66, 0.06, -0.2], [0.2, 4.31, -0.36], [-0.56, -0.25, 4.52]]}, {"site": "O", "mean": -2.49, "tensor": [[-3.03, 0.15, -0.11], [0.02, -2.37, -0.06], [-0.15, -0.11, -2.08]]}, {"site": "F1", "mean": -1.65, "tensor": [[-1.79, 0, 0.42], [0, -1.41, 0], [0.43, 0, -1.73]]}, {"site": "F2", "mean": -1.66, "tensor": [[-1.45, 0.18, -0.72], [0.36, -2.11, -0.45], [-0.5, -0.44, -1.4]]}, {"site": "F3", "mean": -1.66, "tensor": [[-1.61, -0.32, 0.75], [-0.27, -1.23, -0.39], [0.8, -0.46, -2.14]]}]}, "ground_state": {"method": "r²SCAN", "program": "dft", "energy_above_hull_meV_per_atom": 16, "magnetic_order": "none"}, "notes_on_the_results": {"notes": ["Light that passes straight through the layers has indices of 1.922 and 1.988, which differ by 0.066.", "The structure's stability wasn't tested in HSE06. In r²SCAN a vibration at Γ is imaginary, at 58i cm⁻¹.", "The remaining notes are on the crystal's structure and ground state.", "Learned potentials relaxed some other structures of this formula and put them higher, and DFT didn't calculate them, so one may still be lower.", "The ground state's band edges weren't searched for again with spin–orbit coupling, so its gap with that may be too wide.", "Without spin–orbit coupling, a wide gap in r²SCAN of an oxide of Bi is typically within about 10% of the measured edge of absorption."]}, "run_times": {"this_property": ["HSE06 single point (40 atoms, 9 k-points): 41 s on 16 vCPUs (Intel Xeon).", "HSE06 DFPT permittivity and Born charges with their ground state (40 atoms, 9 k-points, further k-points of its own for the field's response): 3.2 min on 32 vCPUs (Intel Xeon).", "Together these used 1.9 vCPU-hours."]}}